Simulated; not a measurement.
{"material": "amorphous P₀.₈La₀.₂O₂.₃ on monolayer MoS₂", "family": "amorphous insulators on monolayer channels", "design": {"channel": "MoS2", "host": "P", "guest": "La", "share": 0.2, "nitrogen": 0}, "what": "one cell of amorphous P₀.₈La₀.₂O₂.₃", "formula": "La6O69P24", "method": "Quenched from the melt with the learned potential PET-MAD, which also gave the vibrations, and relaxed with its cell in r²SCAN (our DFT code). The gap with vibrations is from one snapshot, so its difference from the gap at rest is noisy. A gap is at Γ. It passes over one filled level for every 20 anions, and up to as many empty ones that are spread over fewer than ten atoms. The optical permittivity is from r²SCAN in VASP.", "check_against_measurements": {"summary": "This method failed its check, against 20 barriers for holes by photoemission on MoS₂ and WS₂ of one or more layers. A change of insulator was 1.31 eV off (root mean square), where 0.5 was allowed and predicting no change gives 1.28. The values were 1.0 eV off, and the worst, one each of TiO₂ and ZnO, 2.5 eV. Three changes of channel on silica were 0.95 eV off, against 0.57. Six conduction edges by internal photoemission were from 0.4 eV too low to 1.4 eV too high. These figures are from before hydrogen was tethered to the anions in the melt. The channel's gap, which the barrier for electrons subtracts, is unchecked, as are the density, the permittivity and the bonds.", "properties": {}}, "caveats": ["By our own rule, a cell is partly crystallised if its cations' strongest Bragg peak is over half a perfect crystal's. Glassy ones have 0.15 to 0.4 of it, and some lie between.", "The hybrid's gaps of these glasses can miss those of real films by about 2 eV either way. Silica's is 9.9 eV against a measured 8.9 (Afanas'ev and Stesmans, 2000)."], "quench_ps": 14.4, "partly_crystallised": false, "density_g_cm3": 2.968, "optical_permittivity_zz": 2.365, "gap_ev": {"r2scan": 5.091, "hse06": 6.766, "dielectric_dependent_pbe0": 9.341, "dielectric_dependent_pbe0_with_vibrations": 8.831}, "cations": {"La": {"anions_around": 7.5, "median_bond_angstrom": 2.515}, "P": {"anions_around": 4.0, "median_bond_angstrom": 1.553}}, "largest_force_left_ev_angstrom": 0.363, "structure_from_learned_potential": {"lattice_angstrom": [[11.634, 0.0, 0.0], [0.0, 11.634, 0.0], [0.0, 0.0, 11.634]], "sites_fractional": [["La", 0.1035, 0.3027, 0.5649], ["P", 0.8907, 0.6545, 0.8599], ["La", 0.287, 0.3417, 0.0575], ["P", 0.4499, 0.1295, 0.0847], ["P", 0.0592, 0.3435, 0.2573], ["O", 0.2822, 0.7995, 0.4464], ["O", 0.9665, 0.3091, 0.1726], ["P", 0.6148, 0.1916, 0.527], ["O", 0.425, 0.4304, 0.3936], ["O", 0.4551, 0.2385, 0.7215], ["O", 0.9843, 0.5212, 0.069], ["O", 0.0715, 0.4944, 0.643], ["O", 0.1426, 0.1477, 0.0399], ["P", 0.0225, 0.9959, 0.5672], ["O", 0.2237, 0.9705, 0.1524], ["O", 0.794, 0.0152, 0.7752], ["O", 0.0587, 0.9968, 0.4295], ["O", 0.8908, 0.3751, 0.944], ["O", 0.2026, 0.95, 0.9596], ["O", 0.7962, 0.2012, 0.8883], ["O", 0.4391, 0.021, 0.7757], ["O", 0.8938, 0.8743, 0.3537], ["La", 0.8784, 0.7389, 0.5413], ["O", 0.9008, 0.7059, 0.7454], ["P", 0.3165, 0.7353, 0.568], ["O", 0.0493, 0.6855, 0.1864], ["P", 0.7246, 0.5866, 0.2846], ["P", 0.6486, 0.9788, 0.0848], ["O", 0.0369, 0.6421, 0.4881], ["O", 0.0276, 0.8778, 0.6151], ["O", 0.5892, 0.3325, 0.2852], ["O", 0.4409, 0.4566, 0.1782], ["O", 0.5696, 0.0792, 0.1346], ["O", 0.1874, 0.4804, 0.4677], ["O", 0.8866, 0.0129, 0.5211], ["P", 0.653, 0.5241, 0.8825], ["P", 0.661, 0.5421, 0.6337], ["O", 0.7812, 0.48, 0.2407], ["O", 0.3714, 0.4022, 0.8365], ["O", 0.5864, 0.868, 0.0707], ["P", 0.5129, 0.4342, 0.2837], ["O", 0.0148, 0.9667, 0.0807], ["O", 0.3424, 0.8034, 0.0562], ["O", 0.9794, 0.5484, 0.8619], ["P", 0.3811, 0.731, 0.3745], ["P", 0.0015, 0.4541, 0.9559], ["P", 0.9262, 0.9962, 0.3886], ["O", 0.6859, 0.3894, 0.8922], ["P", 0.3533, 0.3326, 0.732], ["O", 0.1977, 0.5368, 0.1063], ["O", 0.4783, 0.8022, 0.3276], ["P", 0.5058, 0.1158, 0.7324], ["O", 0.7115, 0.681, 0.1913], ["O", 0.7712, 0.4577, 0.6605], ["O", 0.9029, 0.291, 0.6388], ["O", 0.6776, 0.0283, 0.9592], ["O", 0.5879, 0.489, 0.5478], ["P", 0.0854, 0.5646, 0.1612], ["P", 0.727, 0.0875, 0.8507], ["O", 0.4648, 0.2112, 0.9871], ["O", 0.5836, 0.5522, 0.3035], ["O", 0.51, 0.2661, 0.4923], ["O", 0.7708, 0.638, 0.3934], ["O", 0.7059, 0.6614, 0.629], ["O", 0.3373, 0.6536, 0.2818], ["La", 0.4952, 0.6897, 0.1436], ["O", 0.7717, 0.5845, 0.8775], ["P", 0.1244, 0.5625, 0.5448], ["O", 0.5602, 0.0952, 0.6061], ["O", 0.7587, 0.9751, 0.1493], ["O", 0.7991, 0.3725, 0.4624], ["O", 0.376, 0.1757, 0.1776], ["O", 0.3873, 0.4013, 0.612], ["O", 0.07, 0.0983, 0.6245], ["O", 0.2412, 0.2742, 0.7152], ["O", 0.2182, 0.6507, 0.6024], ["O", 0.6184, 0.15, 0.8016], ["O", 0.8958, 0.09, 0.3094], ["P", 0.3964, 0.3407, 0.4893], ["La", 0.8898, 0.8112, 0.1508], ["La", 0.7939, 0.275, 0.2824], ["O", 0.6781, 0.1463, 0.4285], ["O", 0.3569, 0.8051, 0.6625], ["O", 0.2969, 0.2662, 0.4678], ["O", 0.1071, 0.3884, 0.9385], ["O", 0.5794, 0.5649, 0.9763], ["O", 0.7353, 0.2863, 0.077], ["O", 0.9008, 0.729, 0.9634], ["P", 0.3009, 0.9226, 0.05], ["P", 0.1277, 0.0234, 0.0587], ["O", 0.4004, 0.0102, 0.0311], ["P", 0.7745, 0.3129, 0.961], ["O", 0.0234, 0.3038, 0.3763], ["P", 0.8006, 0.3463, 0.5872], ["O", 0.598, 0.5301, 0.7621], ["O", 0.0541, 0.4853, 0.2648], ["O", 0.6887, 0.2643, 0.6134], ["O", 0.1804, 0.317, 0.2204], ["O", 0.4115, 0.6638, 0.4938]]}, "structure_after_r2scan": {"lattice_angstrom": [[11.282, -0.432, 0.304], [-0.432, 11.486, 0.663], [0.304, 0.663, 11.637]], "sites_fractional": [["La", 0.0784, 0.3005, 0.5784], ["P", 0.8967, 0.6903, 0.8456], ["La", 0.296, 0.3521, 0.0495], ["P", 0.4512, 0.1075, 0.1552], ["P", 0.0678, 0.3475, 0.2596], ["O", 0.2951, 0.8195, 0.4208], ["O", 0.9781, 0.3155, 0.1743], ["P", 0.5974, 0.1616, 0.5503], ["O", 0.4302, 0.3998, 0.4111], ["O", 0.3841, 0.1438, 0.7535], ["O", 0.0048, 0.5381, 0.0558], ["O", 0.0225, 0.5391, 0.6056], ["O", 0.1634, 0.1702, 0.0324], ["P", 0.0399, 0.9869, 0.543], ["O", 0.1938, 0.9695, 0.1509], ["O", 0.7736, 0.0582, 0.7667], ["O", 0.0733, 0.0329, 0.4052], ["O", 0.8922, 0.4018, 0.9377], ["O", 0.2157, 0.9792, 0.956], ["O", 0.7726, 0.2428, 0.8685], ["O", 0.4535, 0.9447, 0.8324], ["O", 0.9402, 0.8748, 0.3264], ["La", 0.9167, 0.7178, 0.5124], ["O", 0.8941, 0.7411, 0.7251], ["P", 0.3168, 0.7674, 0.5532], ["O", 0.0802, 0.699, 0.1597], ["P", 0.7325, 0.5815, 0.256], ["P", 0.6545, 0.9718, 0.0946], ["O", 0.0923, 0.6587, 0.4243], ["O", 0.0755, 0.8667, 0.5737], ["O", 0.5853, 0.3173, 0.2904], ["O", 0.4442, 0.4579, 0.1927], ["O", 0.5858, 0.0663, 0.153], ["O", 0.1995, 0.4743, 0.5017], ["O", 0.8983, 0.9678, 0.5055], ["P", 0.6473, 0.547, 0.8861], ["P", 0.6498, 0.5497, 0.6286], ["O", 0.7865, 0.4768, 0.2166], ["O", 0.3804, 0.3343, 0.8448], ["O", 0.5789, 0.8767, 0.052], ["P", 0.5164, 0.4214, 0.2936], ["O", 0.0017, 0.9947, 0.0483], ["O", 0.321, 0.8101, 0.07], ["O", 0.9877, 0.5876, 0.8471], ["P", 0.3994, 0.7468, 0.368], ["P", 0.0115, 0.4842, 0.9405], ["P", 0.9421, 0.9943, 0.369], ["O", 0.6732, 0.4131, 0.9171], ["P", 0.3345, 0.2729, 0.7491], ["O", 0.228, 0.555, 0.0868], ["O", 0.4978, 0.817, 0.2948], ["P", 0.4863, 0.0606, 0.7744], ["O", 0.7048, 0.6709, 0.1537], ["O", 0.7468, 0.4522, 0.6578], ["O", 0.87, 0.2874, 0.6331], ["O", 0.7204, 0.0531, 0.9831], ["O", 0.5539, 0.5024, 0.5658], ["P", 0.1105, 0.5788, 0.1416], ["P", 0.7161, 0.1121, 0.8582], ["O", 0.4528, 0.2267, 0.0877], ["O", 0.5978, 0.5371, 0.3147], ["O", 0.4797, 0.2008, 0.497], ["O", 0.806, 0.6483, 0.3361], ["O", 0.7201, 0.6625, 0.5894], ["O", 0.3509, 0.6477, 0.3062], ["La", 0.4807, 0.6879, 0.1323], ["O", 0.7717, 0.6118, 0.8875], ["P", 0.1325, 0.5786, 0.5241], ["O", 0.5505, 0.0608, 0.6482], ["O", 0.7537, 0.9374, 0.1665], ["O", 0.7725, 0.384, 0.4578], ["O", 0.393, 0.0809, 0.2696], ["O", 0.3967, 0.3345, 0.6266], ["O", 0.0588, 0.0844, 0.6136], ["O", 0.2045, 0.2575, 0.7373], ["O", 0.2203, 0.6633, 0.5938], ["O", 0.5802, 0.1377, 0.8402], ["O", 0.8851, 0.0875, 0.3012], ["P", 0.3845, 0.2948, 0.502], ["La", 0.8999, 0.8033, 0.1424], ["La", 0.7921, 0.2716, 0.2888], ["O", 0.6819, 0.1287, 0.4631], ["O", 0.3397, 0.8473, 0.6379], ["O", 0.2657, 0.2418, 0.4858], ["O", 0.1177, 0.4237, 0.916], ["O", 0.5562, 0.5797, 0.9684], ["O", 0.7436, 0.2751, 0.0802], ["O", 0.9183, 0.7614, 0.9418], ["P", 0.292, 0.9326, 0.0608], ["P", 0.1272, 0.0429, 0.0445], ["O", 0.401, 0.0221, 0.061], ["P", 0.7699, 0.3301, 0.9623], ["O", 0.0158, 0.3082, 0.3822], ["P", 0.7691, 0.3478, 0.5842], ["O", 0.6022, 0.5568, 0.7635], ["O", 0.0751, 0.4916, 0.2529], ["O", 0.6461, 0.2628, 0.6196], ["O", 0.1922, 0.3176, 0.2289], ["O", 0.4298, 0.7057, 0.5002]]}, "run_times": ["r²SCAN and HSE06 on the channel in our DFT code, 2 runs (3 to 12 atoms): 8 to 30 s each on 16 vCPUs (AMD EPYC, Intel Xeon).", "melt, quench and vibrations of the glass with PET-MAD, 6 runs (99 atoms): 812 to 2,364 s each on 4 vCPUs (AMD EPYC, Intel Xeon).", "r²SCAN relaxation of the glass in our DFT code, 6 runs (99 atoms): 220 to 445 s each on 16 vCPUs (AMD EPYC).", "levels of the glass in our DFT code, once with HSE06 and twice with dielectric-dependent PBE0, 6 runs (99 atoms): 234 to 857 s each on 16 vCPUs (AMD EPYC, Intel Xeon).", "melt and quench of the film with PET-MAD, 16 runs (131 atoms): 2,027 to 2,880 s each on 4 vCPUs (AMD EPYC).", "relaxation of the sheet on the film with PET-MAD and D3, 16 runs (167 atoms): 329 to 934 s each on 4 vCPUs (AMD EPYC).", "r²SCAN+rVV10 relaxation of the stack in our DFT code, 16 runs (167 atoms): 73 to 300 s each on 16 vCPUs (AMD EPYC, Intel Xeon)."]}